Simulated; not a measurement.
{"formula": "K3InO3", "space_group": "P-1", "property": "band gap", "method": {"name": "HSE06, without phonons or spin–orbit coupling, but for the values that name the coupling", "program": "dft", "known_error": "In our tests on 31 oxides and halides of Zn, Cd, Ga, In, Ge, Sn or Sb, HSE06's gap was nearly always narrower than the measured one, by 0.55 eV on average."}, "structure": {"cell": {"a": 6.532, "b": 6.68, "c": 7.203, "alpha": 65.39, "beta": 90.29, "gamma": 85.33}, "sites": [["K", "2i", 0.0651, 0.2602, 0.4396], ["K", "2i", 0.1417, 0.2685, 0.9748], ["K", "2i", 0.4342, 0.7644, 0.7517], ["In", "2i", 0.3658, 0.6778, 0.3197], ["O", "2i", 0.2478, 0.5819, 0.1104], ["O", "2i", 0.2568, 0.96, 0.3419], ["O", "2i", 0.3152, 0.4246, 0.62]], "relaxed_in": "r²SCAN", "starting_structure": "a calculated one from the Open Quantum Materials Database"}, "values": {"band_gap_eV": 3.4, "gap_type": "direct", "valence_top_at": "Γ", "conduction_bottom_at": "Γ", "least_direct_gap_eV": 3.4, "band_gap_with_spin_orbit_eV": 3.4}, "ground_state": {"method": "r²SCAN", "program": "dft", "energy_above_hull_meV_per_atom": 9, "band_gap_eV": 2.43, "magnetic_order": "none"}, "notes_on_the_results": {"notes": ["Spin–orbit coupling doesn't change the gap in r²SCAN on this structure, and so is taken not to change HSE06's."]}, "run_times": {"this_property": ["HSE06 single point with band energies (14 atoms, 36 k-points, bands at 6 k-points): 20 s on 16 vCPUs (Intel Xeon).", "r²SCAN+SOC single point with band energies (14 atoms, 36 k-points, with a search for the band edges over many further k-points): 16 s on 16 vCPUs (AMD EPYC).", "Together these used 9.6 vCPU-minutes.", "Of these, the runs added for a study of the band edges with spin–orbit coupling (methods run: r²SCAN+SOC) used 4.3 vCPU-minutes.", "A calculation may also rest on runs that weren't added for it."]}}